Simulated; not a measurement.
{"formula": "SmAsO4", "space_group": "I4_1/a", "property": "electric field gradients and quadrupole couplings", "method": {"name": "r²SCAN", "program": "our DFT code", "known_error": "In our tests on 74 crystals, 83 quadrupole couplings of various elements lay typically 10% from the measured ones, and within 25% four times in five, though small ones can be far off."}, "notes": ["The gradients are for atoms at rest. Vzz is the tensor's principal value of largest size. A coupling is the size of eQVzz/h, for the isotope's tabulated quadrupole moment Q (Stone, IAEA, INDC(NDS)-0833, 2021).", "Any hyperfine field from the 4f moments of Sm is left out.", "The remaining notes are on the crystal's structure and ground state.", "Sm is calculated as trivalent, with its 4f electrons held in the core, so their moment and levels are left out. Its PAW file is pslibrary's, regenerated with an added f projector that was set by agreement with VASP.", "Sm's empty 4f level may really lie below the conduction band, and narrow the gap.", "The gap in r²SCAN is usually too narrow, unless a real 4f level lies inside it."], "values": {"sites": {"Sm": {"Vzz_1e21_V_per_m2": null}, "As": {"Vzz_1e21_V_per_m2": 3.93, "asymmetry": 0.0, "Vzz_axis": "along c", "isotope": "75As", "quadrupole_coupling_size_MHz": 29.5, "highest_NQR_line_MHz": 14.8}, "O": {"Vzz_1e21_V_per_m2": 13.5, "asymmetry": 0.23, "isotope": "17O", "quadrupole_coupling_size_MHz": 8.38, "highest_NQR_line_MHz": 2.49}}}, "structure": {"origin_choice": 2, "cell": {"a": 5.071, "c": 11.456}, "sites": [["Sm", "4a", 0, 0.25, 0.125], ["As", "4b", 0, 0.25, 0.625], ["O", "16f", 0.1395, 0.0023, 0.703]], "relaxed_in": "r²SCAN", "starting_structure": "a calculated one from the Materials Project"}, "ground_state": {"method": "r²SCAN", "program": "our DFT code", "energy_above_hull_meV_per_atom": 0, "magnetic_order_without_4f_moments": "none"}, "notes_on_the_results": {"notes": ["In 10²¹ V/m², Vzz comes out as −3.3 (asymmetry 0.00) at Sm. That isn't given as a value, since the 4f electrons are frozen as a round shell, which leaves out their own gradient.", "By Löwdin's projections, As's p orbital along the axis of Vzz holds 0.66 electrons, and the two across it 0.66 each on average. These counts move charge from anions to cations, so they compare only between sites with like neighbours, and to about 0.03 electron. In our tests an imbalance of under 0.2 electron followed the gradient poorly."]}, "run_times": {"this_property": ["Our DFT code, r²SCAN single point with electric field gradients (12 atoms, 256 k-points): 9 s on 4 vCPUs (AMD EPYC).", "Our DFT code, r²SCAN single point (12 atoms, 256 k-points): 15 s on 4 vCPUs (AMD EPYC).", "Together these used 96 vCPU-seconds."]}}